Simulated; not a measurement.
{"formula": "HfRuPtGa", "space_group": "I-4m2", "property": "orbital make-up of the electronic states", "method": {"name": "r²SCAN, with Löwdin's projections of the states", "program": "our DFT code", "known_error": "In our tests on 61 crystals, our DFT code and VASP agreed within 0.05 eV on a centre and 1 point on a share nine times in ten, but another choice of orbitals often changes a share by 10 to 60% of itself, and typically moves a centre by 0.1 eV, or by 0.3 for an early metal's d and 0.7 for a metal's p."}, "notes": ["Our DFT code projects the states on free atoms' orbitals, made orthogonal by Löwdin's method, and our own script averages over energy, so counts and shares are approximate.", "A shell's centre is the mean energy of the middle 80% of its filled states, over all its element's atoms, and its marks are the means around their 10% and 90% points. Its count includes its share of the bonds, so a formally empty shell has one too.", "Energies are from the Fermi level, and states are counted down to −12 eV, or −17 for Hf 5d, Ga 4s and Ga 4p. A shell may have gaps between its marks, so its centre is a mean and needn't be a level. Weight in a distant band can pull a mark far out, and the centre too.", "Densities of states are of both spins, and are converged to about 5%, except beside narrow peaks and in dips. Those at the Fermi level are averaged over about 0.1 eV, so beside a steep edge they take in its tail.", "The rest of the states lies in shells that aren't named, such as most elements' outer s, or in no orbital, as between the atoms. Most metals' empty p shells aren't projected on, so their neighbours' counts and shares take in part of that weight.", "These states are calculated without spin–orbit coupling, which would split Hf 5d and Pt 5d."], "values": {"filled_shells": {"Hf 5d": {"electrons_per_atom": 2.9, "centre_eV": -3.37, "lower_mark_eV": -6.6, "upper_mark_eV": -0.9}, "Ru 4d": {"electrons_per_atom": 7.5, "centre_eV": -2.2, "lower_mark_eV": -4.9, "upper_mark_eV": -1.0}, "Pt 5d": {"electrons_per_atom": 8.8, "centre_eV": -4.32, "lower_mark_eV": -5.6, "upper_mark_eV": -2.1}, "Ga 4s": {"electrons_per_atom": 1.1, "centre_eV": -7.46, "lower_mark_eV": -9.3, "upper_mark_eV": -2.0}, "Ga 4p": {"electrons_per_atom": 2.3, "centre_eV": -3.95, "lower_mark_eV": -6.5, "upper_mark_eV": -1.0}}, "states_at_the_fermi_level_per_eV_per_atom": 0.22, "mean_states_per_eV_per_atom_in_ranges_from_the_fermi_level": {"−1.5 to 0 eV": 0.65, "−0.3 to 0 eV": 0.25, "0 to 0.3 eV": 0.22, "0 to 1.5 eV": 0.47}, "shares_at_the_fermi_level_percent": {"Ru 4d": 32, "Hf 5d": 26, "Ga 4p": 17, "Pt 5d": 13, "Ga 4s": 2, "the rest": 10}, "states_at_the_fermi_level_per_eV_per_atom_of_its_element": {"Hf 5d": 0.24, "Ru 4d": 0.28, "Pt 5d": 0.11, "Ga 4s": 0.02, "Ga 4p": 0.16}}, "structure": {"cell": {"a": 4.205, "c": 7.093}, "sites": [["Hf", "2a", 0, 0, 0], ["Ru", "2c", 0, 0.5, 0.25], ["Pt", "2d", 0, 0.5, 0.75], ["Ga", "2b", 0, 0, 0.5]], "relaxed_in": "r²SCAN", "starting_structure": "a calculated one from the Alexandria database"}, "ground_state": {"method": "r²SCAN", "program": "our DFT code", "energy_above_hull_meV_per_atom": 41, "magnetic_order": "none"}, "notes_on_the_results": {"notes": ["Within 1.5 eV of the Fermi level the density of states, per eV and atom and averaged over about 0.1 eV, is highest (1.51) at the lower end of that range. Within 1.5 eV of the Fermi level it is lowest (0.22) at +0.20 eV."]}, "run_times": {"this_property": ["Our DFT code, r²SCAN single point with density of states (4 atoms, 10×10×10 k-mesh, 19×19×19 k-mesh for the density of states): 49 s on 4 vCPUs (AMD EPYC)."]}}